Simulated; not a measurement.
{"fragment": "HCl", "formula": "HCl", "covered_by": "Cl*, 6 in the cell, or 5.2 a nm²", "face": "NiSi₂(111)", "about": "Part of a network of reactions for the thermal atomic layer deposition of NiSi2 on itself. The slab was cut from the crystal at rev-vdW-DF2's lattice (a = 5.437 Å), and is 10.9 Å thick, with its lowest 50% of atoms held and Si outermost. In rev-vdW-DF2 it had the lowest surface energy of 18 endings of 9 low-index faces that aren't polar, each in its smallest cell, at chemical potentials midway between those of the film's equilibria with its two neighbouring solids. In rev-vdW-DF2's tests of this slab with Cl, CO and an adatom, a finer k-mesh than the energies' moved an energy of adsorption by up to 0.02 eV (2.5%), a wider cell (where the site was the same) by 0.009 eV (1.1%), and more held layers by 0.01 eV (1.2%), where the percentages are of those energies' mean size.", "method": "Plane-wave PAW DFT in our DFT code. rev-vdW-DF2 made the structures and vibrations, from starts that learned potentials proposed, and r²SCAN+rVV10, optB88-vdW and RPBE are single points on those structures. optB88-vdW is close kin to rev-vdW-DF2, so their agreement shows little. RPBE has no dispersion, so it binds large fragments too weakly, to the slab and to each other. A star marks what is adsorbed. Energies are electronic, with no zero-point energy unless they say so. PET-MAD ran with D3 dispersion. The slab is Ni36Si72, with its lowest 54 atoms held, in a cell of 1.15 nm² by 27.5 Å, with a dipole correction. Its k-mesh is 2×2 shifted for structures and 3×3 shifted for energies, which are extrapolated from a Gaussian smearing of 0.2 eV. Each energy had a search for lower electronic states. rev-vdW-DF2's also tested for a magnet, and the other methods have spin only where it found one. In a bond or a structure the slab's atoms are marked (s) and the layer's (l), and z is from the slab's highest atom under the layer alone. Atoms count as bonded within 1.22 times the sum of their covalent radii plus 0.1 Å, and hollows of different stacking aren't told apart. Wavenumbers are with the slab held still, so by the reduced mass the stretch of a bond to one of its atoms is too low, by up to about half where that atom is much the lighter. The layer is held still too, so the stretch of a heavy atom's bond to one of its light atoms can be several times too low. The layer's copies are spectators, and whatever the equation names is added to them. Every structure has that same count, which stay whole on the slab but are arranged anew, and its energy is taken against the layer alone, as its own search arranged it, which needn't be the lowest way. What is added can squeeze the spectators into the rest of a small cell, which can cost more than on a wide face at this coverage. Only a metal atom that is added, bare or in a complex, may bond to spectators, and not if one of its ligands is their like. Any other bond to one counts as another species, and so as another step. Whether such a layer would form, or last at a process's temperature, isn't tested here.", "the_layer_alone_in_rev-vdW-DF2": {"copies_by_their_bonds": {"Cl to 1 Si": 6}}, "known_errors": ["Against 9 binding energies of H, O and small molecules on Ru, Rh and Ir, derived from measurements, the mean absolute error was 0.33 eV (29% of the mean size) in rev-vdW-DF2, 0.49 (43%) in r²SCAN+rVV10, 0.33 (29%) in optB88-vdW and 0.29 (25%) in RPBE. In rev-vdW-DF2, all of them were too strong. RPBE's error is mostly that of NH₃ and two alkanes, which it binds too weakly or not at all. In rev-vdW-DF2, 7 differences between them of over 0.2 eV (0.61 on average) were 25% off, and 100% had the right sign. So rev-vdW-DF2 missed our pass mark (0.2 eV and 25%, with differences under 50% off and 85% right in sign). Trends between faces are barely tested. No measured case had a halogen, a precursor or a large ligand, or was on Mo or a compound.", "That check is of clean faces. Among spectators only two values were checked, water's binding among O on Ru and CO's barrier to burning among O on Rh (with 0.44 of a layer, against the measured 0.5), and the mean absolute error was 0.18 eV (20% of the mean size) in rev-vdW-DF2, 0.33 (37%) in r²SCAN+rVV10, 0.18 (21%) in optB88-vdW and 0.27 (30%) in RPBE. These are too few for a pass.", "A lower arrangement may exist. A fragment that is no step's reactant has seldom had such a start.", "Of 161 random states and tops on covered faces, a search twice as long from another seed found one lower by over 0.1 eV for 29 (18%), by 1.12 eV at most, and only a higher one for 25. It found one for 1 of the 2 that had none.", "In 14 random cases with no spin in the narrower cells, VASP's r²SCAN+rVV10 gave the saddles' heights over their two ends within 0.008 eV of this program's on average (1.0% of their mean size), and 0.04 eV at worst."], "search": "The learned potential PET-MAD relaxed 65 starts, and then 32 changes to the lowest. Some were set aside, as it broke up (4 starts). Another learned potential relaxed the lowest again. DFT relaxed 5 of the proposed structures.", "reaction": "HCl(g) → HCl*", "its_energy_eV": {"covered": {"rev-vdW-DF2": -0.34, "r²SCAN+rVV10": -0.32, "optB88-vdW": -0.38, "RPBE": 0.03, "range": "0.41 eV, 153% of their mean size (0.06 eV without RPBE)", "signs": "too near zero to tell"}, "clean": {"rev-vdW-DF2": -0.2, "r²SCAN+rVV10": -0.2, "optB88-vdW": -0.23, "RPBE": 0.01}}, "rise_from_the_clean_face_eV": {"rev-vdW-DF2": -0.14, "r²SCAN+rVV10": -0.12, "optB88-vdW": -0.16, "RPBE": 0.01, "range": "0.17 eV, 158% of their mean size (0.04 eV without RPBE)", "signs": "too near zero to tell"}, "in_rev-vdW-DF2": {"bonded": "no bond to the slab", "bonded_on_the_clean_face": "no bond to the slab", "bonds_to_the_slab_Å": "none, and the nearest contact is 2.94 Å", "own_bonds_Å": {"Cl1–H2": 1.31}, "bader_charge_e": 0.03, "bader_charges_e": {"Cl1": -0.29, "H2": 0.32}, "work_function_eV": {"the_layer_alone": 5.64, "with_it": 5.57}, "wavenumbers_cm-1": "50 61 70 290 483 2572", "to_the_nearest_spectators_Å": ["H2–Cl(l) 2.33", "Cl1–Cl(l) 3.83", "Cl1–Cl(l) 3.86"], "structure_Å": "Cl1 0.00 0.00 2.88; H2 0.61 -1.15 2.70; Cl(l) 1.76 -3.09 2.12; Cl(l) 3.74 0.22 2.09; Cl(l) -2.10 -3.14 2.09"}, "run_times": ["a search for a fragment's layers with the learned potential PET-MAD (126 atoms): 3,204 s on 16 vCPUs (AMD EPYC).", "anneals by molecular dynamics, and relaxations with a learned potential, and not DFT (114 atoms): 96 s on one shared H100.", "relaxations with a learned potential, and not DFT, 2 runs (114 to 116 atoms): 1 to 3 s each on one shared H100.", "rev-vdW-DF2 relaxation of a slab in our DFT code, 8 runs (114 to 116 atoms): 70 to 142 s each on 16 vCPUs (AMD EPYC).", "rev-vdW-DF2 single point on a slab in our DFT code, with a search for lower electronic states, 3 runs (114 to 116 atoms): 34 to 411 s each on 16 vCPUs (AMD EPYC, Intel Xeon).", "a search for a fragment's poses with the learned potential PET-MAD (110 atoms): 308 s on 16 vCPUs (AMD EPYC).", "a search for a fragment's poses among spectators with the learned potential PET-MAD (116 atoms): 292 s on 16 vCPUs (AMD EPYC).", "r²SCAN+rVV10 single point on a slab in our DFT code, with a search for lower electronic states, 2 runs (114 to 116 atoms): 164 to 238 s each on 16 vCPUs (AMD EPYC).", "optB88-vdW single point on a slab in our DFT code, with a search for lower electronic states, 2 runs (114 to 116 atoms): 47 to 75 s each on 16 vCPUs (AMD EPYC).", "RPBE single point on a slab in our DFT code, with a search for lower electronic states, 2 runs (114 to 116 atoms): 46 to 59 s each on 16 vCPUs (AMD EPYC).", "rev-vdW-DF2 force constants of an adsorbate by finite differences in our DFT code (116 atoms): 309 s on 16 vCPUs (Intel Xeon)."]}